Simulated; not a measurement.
{"material": "amorphous SiO₂/largely crystalline HfO₂ with an oxide layer of 50% Ca and 50% V", "family": "dipole layers between amorphous silica and largely crystalline hafnia", "design": {"dopant": "V", "codopant": "Ca", "share": 50}, "added_cations_1e14_per_cm2": {"Ca": 3.63, "V": 3.63}, "method": "Learned potentials made this structure. NEP89 quenched the two films, and PET-MAD relaxed them, and then, with every mass set to 25 u, melted the middle of the stack at 5000 K, held it at 3200 K for 4.5 ps, cooled it to 1400 K in 9 ps and then to 100 K, and relaxed it. r²SCAN at 500 eV (PAW, Γ point, dipole correction) then relaxed it for up to 12 steps, towards 0.12 eV/Å. Atoms tagged 0 stayed where the potentials put them, and those tagged 2 moved as one body. The undoped stacks' and crystalline oxides' values were calculated beforehand in the DFT code, with the same PAW files. A threshold shift is the vacuum step of a blank, which is the same stack with a layer of HfO₂, less this stack's.", "check_against_measurements": "This method missed its check: for six elements, differences between mean shifts were 0.32 V off, where 0.25 was allowed and predicting no change gives 0.44. That supports a large change's direction, and not its size. The other quantities are unchecked. No measured shift was compared for Ca. No measured shift was compared for V.", "limits": "There is no silicon channel, gate metal or fixed charge, and the layer was put at the interface by hand. The potentials have no explicit long-range electrostatics. PET-MAD's energies favour large dipoles more than r²SCAN's do, so it probably exaggerates differences between layers. The slab's free faces can set its gap. The melt's height is fixed by an assumed volume for each oxide, which the added thickness mostly repeats.", "note": "This is one small glass. Its step scatters from glass to glass by 0.6 to 1.2 V, depending on the layer, so only the mean of many is a prediction. A state's shares are as the DFT code divides it among the atoms, and another division would give other shares.", "zero_of_the_shifts": "The blank only adds HfO₂ to HfO₂, which should shift nothing, yet its vacuum step lies 0.26 ± 0.05 V from that of the stack with no layer, for an unknown cause. So the zero of these shifts is unsure by about that much, and those from the blank were mostly more negative than the measured ones.", "threshold_shift_of_all_cells_V": {"mean": -0.454, "standard_error": 0.074, "cells": 126, "mean_from_the_stack_with_no_layer": -0.197}, "r2SCAN": {"vacuum_step_hafnia_less_silica_eV": -1.927, "slab_gap_eV": 2.342, "highest_filled_state_shares": {"O": 0.95, "Si": 0.04, "Hf": 0.0, "Ca": 0.01, "V": 0.0}, "lowest_empty_state_shares": {"O": 0.23, "Si": 0.0, "Hf": 0.03, "Ca": 0.01, "V": 0.74}, "threshold_shift_V": 0.07, "largest_force_left_eV_per_angstrom": 0.33, "dopants": {"Ca": {"effective_coordination_number": 4.03, "oxygen_bond_angstrom": 2.27, "share_of_its_oxygens_on_Si": 0.47, "share_of_its_oxygens_on_Hf": 0.4}, "V": {"effective_coordination_number": 3.78, "oxygen_bond_angstrom": 1.705, "share_of_its_oxygens_on_Si": 0.24, "share_of_its_oxygens_on_Hf": 0.53}}, "Si_O_Si_bridges": 43, "oxygens_on_one_Si": 10, "O_O_bonds": 0}, "structure_from_the_learned_potentials": {"cell_angstrom": [10.5, 10.5, 30.0], "elements": "O O Si O Si O O O O O Si Si O O O O O O O Si O O Si O O O O O Si O O O O Si O Si O Si O O Si O O O Si O O O Si O Si Si Si Si Si O O O O O O O O O Si Si Si Si O Si O Si Hf O O O Hf Hf O O O O O O Hf Hf O O O O O O O O O O O O O O O Hf Hf O O Hf Hf O O Hf Hf O O O Hf O O Hf Hf Hf O Hf O O O O O Hf O O Hf Hf O Hf O O O O Hf Hf O O Hf Hf O Ca Ca O O O Ca V O V V Ca O O O O V O O O O O", "tags": "0001001101111000001110110011010100000101011001001011111111001111100000001122122121212221211112212222221121111222212211221121211222112111121211121111111111111111111111", "positions_angstrom": [[3.497, 2.172, 6.522], [4.709, 10.22, 8.849], [0.591, 2.062, 8.884], [7.26, 2.41, 9.585], [2.102, 1.363, 6.532], [1.678, 7.81, 5.424], [0.748, 2.217, 10.485], [3.509, 7.596, 13.344], [9.574, 1.588, 8.54], [8.07, 2.053, 12.658], [7.095, 3.968, 9.849], [9.294, 5.109, 11.4], [6.181, 4.285, 11.14], [1.025, 2.388, 5.867], [9.637, 4.157, 6.615], [4.038, 8.484, 6.076], [7.383, 0.137, 8.491], [5.687, 0.768, 6.682], [5.019, 8.38, 10.872], [4.05, 6.321, 12.556], [10.084, 6.332, 10.734], [10.448, 8.305, 9.157], [4.416, 1.015, 9.835], [8.62, 4.357, 10.162], [1.365, 6.654, 7.805], [8.922, 6.267, 8.235], [7.985, 7.82, 10.185], [2.391, 8.114, 10.048], [2.509, 8.99, 6.182], [6.499, 7.689, 18.536], [2.26, 10.498, 5.657], [2.976, 0.919, 10.454], [4.19, 7.248, 8.453], [8.236, 1.189, 9.359], [9.948, 6.637, 5.889], [6.011, 10.142, 7.823], [7.526, 5.428, 6.195], [3.981, 7.543, 10.058], [5.747, 3.474, 6.597], [1.764, 0.978, 17.126], [4.978, 2.168, 7.136], [8.117, 5.569, 12.454], [10.183, 3.999, 12.146], [4.911, 2.234, 8.779], [9.001, 5.64, 6.744], [5.676, 6.245, 12.847], [5.216, 6.1, 6.557], [1.629, 1.094, 8.081], [0.452, 2.602, 12.038], [0.963, 3.523, 8.244], [2.858, 9.08, 13.445], [9.261, 7.196, 9.543], [7.051, 2.342, 13.887], [4.8, 0.997, 12.749], [6.61, 4.947, 12.547], [3.734, 6.169, 10.981], [1.471, 9.163, 12.663], [1.572, 2.915, 13.152], [6.573, 4.87, 8.65], [2.074, 9.091, 7.735], [4.257, 8.157, 17.146], [5.365, 1.128, 11.227], [10.4, 1.147, 12.533], [3.996, 2.291, 13.389], [8.833, 0.662, 12.302], [6.244, 4.941, 7.043], [4.938, 7.596, 7.085], [1.471, 7.997, 8.73], [6.199, 8.6, 7.357], [1.042, 6.544, 6.206], [1.518, 5.007, 5.922], [0.704, 3.779, 6.642], [9.883, 8.892, 20.404], [6.642, 9.028, 16.083], [6.401, 6.439, 22.761], [9.901, 3.916, 22.571], [6.42, 3.707, 20.38], [8.15, 5.323, 23.053], [8.146, 9.202, 24.507], [8.065, 10.283, 20.934], [6.4, 3.914, 22.569], [1.249, 8.675, 17.316], [2.9, 6.438, 22.762], [9.486, 7.724, 18.505], [4.65, 5.324, 23.053], [1.149, 0.076, 23.039], [8.153, 6.764, 24.573], [6.316, 2.152, 18.947], [9.899, 1.195, 22.753], [1.08, 7.8, 20.372], [8.852, 1.76, 17.62], [8.142, 5.117, 20.914], [0.518, 2.879, 18.966], [4.648, 9.203, 24.511], [4.65, 6.763, 24.576], [8.1, 7.745, 20.642], [6.397, 9.166, 22.557], [4.648, 3.95, 24.522], [9.9, 6.441, 22.751], [4.648, 1.508, 24.567], [9.9, 9.169, 22.555], [6.401, 7.913, 24.143], [1.335, 4.075, 17.377], [6.434, 10.114, 18.934], [2.9, 9.164, 22.557], [8.039, 6.302, 19.176], [9.907, 3.988, 20.346], [4.731, 10.316, 20.927], [6.387, 3.814, 13.664], [1.149, 5.324, 23.052], [9.9, 7.911, 24.138], [1.151, 3.95, 24.524], [1.149, 1.507, 24.57], [8.35, 2.598, 20.439], [2.9, 7.912, 24.144], [2.899, 1.19, 22.751], [2.465, 9.436, 14.962], [2.744, 8.798, 20.561], [9.9, 2.657, 24.151], [6.4, 2.656, 24.149], [2.868, 10.006, 18.983], [8.011, 1.009, 19.269], [8.148, 3.949, 24.525], [10.441, 3.377, 16.063], [2.898, 3.914, 22.568], [4.648, 5.07, 20.852], [2.639, 3.637, 15.629], [4.648, 0.074, 23.037], [1.145, 6.762, 24.573], [6.399, 1.191, 22.755], [4.627, 1.054, 19.357], [1.178, 0.915, 19.002], [8.149, 1.507, 24.571], [3.07, 3.829, 20.449], [9.851, 10.421, 19.069], [6.506, 5.016, 18.853], [1.213, 4.735, 20.936], [1.148, 9.202, 24.509], [2.896, 9.846, 16.849], [8.15, 0.077, 23.038], [7.762, 2.482, 15.296], [1.149, 10.364, 20.919], [6.309, 8.79, 20.482], [2.9, 2.656, 24.147], [3.412, 5.014, 13.328], [4.592, 6.232, 18.661], [10.413, 9.348, 14.353], [1.019, 5.954, 17.013], [9.817, 7.667, 15.744], [4.009, 10.134, 12.985], [6.926, 8.361, 11.933], [2.937, 3.498, 13.992], [4.764, 2.587, 20.769], [9.314, 2.088, 16.047], [5.758, 9.037, 17.393], [1.266, 10.159, 10.781], [4.713, 0.18, 17.282], [2.815, 1.981, 19.574], [2.944, 4.55, 18.546], [4.492, 7.822, 20.315], [0.116, 7.449, 17.161], [9.931, 0.755, 15.338], [8.539, 9.788, 13.014], [8.749, 0.449, 10.694], [9.564, 5.069, 18.741], [6.052, 1.072, 13.785]]}, "structure_after_r2SCAN": {"cell_angstrom": [10.5, 10.5, 30.0], "elements": "O O Si O Si O O O O O Si Si O O O O O O O Si O O Si O O O O O Si O O O O Si O Si O Si O O Si O O O Si O O O Si O Si Si Si Si Si O O O O O O O O O Si Si Si Si O Si O Si Hf O O O Hf Hf O O O O O O Hf Hf O O O O O O O O O O O O O O O Hf Hf O O Hf Hf O O Hf Hf O O O Hf O O Hf Hf Hf O Hf O O O O O Hf O O Hf Hf O Hf O O O O Hf Hf O O Hf Hf O Ca Ca O O O Ca V O V V Ca O O O O V O O O O O", "tags": "0001001101111000001110110011010100000101011001001011111111001111100000001122122121212221211112212222221121111222212211221121211222112111121211121111111111111111111111", "positions_angstrom": [[3.497, 2.172, 6.522], [4.709, 10.22, 8.849], [0.591, 2.062, 8.884], [7.277, 2.437, 9.505], [2.102, 1.363, 6.532], [1.678, 7.81, 5.424], [0.868, 2.165, 10.46], [3.599, 7.467, 13.252], [9.574, 1.588, 8.54], [8.333, 2.072, 12.813], [7.149, 3.98, 9.844], [9.418, 5.057, 11.37], [6.318, 4.201, 11.216], [1.025, 2.388, 5.867], [9.637, 4.157, 6.615], [4.038, 8.484, 6.076], [7.383, 0.137, 8.491], [5.687, 0.768, 6.682], [4.999, 8.369, 10.827], [4.184, 6.186, 12.521], [10.166, 6.307, 10.703], [10.448, 8.305, 9.157], [4.545, 1.011, 9.87], [8.686, 4.34, 10.143], [1.365, 6.654, 7.805], [8.922, 6.267, 8.235], [8.028, 7.767, 10.238], [2.388, 8.048, 10.07], [2.509, 8.99, 6.182], [7.17, 7.114, 18.967], [2.26, 10.498, 5.657], [3.162, 0.971, 10.612], [4.19, 7.248, 8.453], [8.236, 1.189, 9.359], [9.948, 6.637, 5.889], [6.011, 10.142, 7.823], [7.526, 5.428, 6.195], [3.985, 7.475, 10.054], [5.747, 3.474, 6.597], [2.258, 0.245, 17.466], [4.978, 2.168, 7.136], [8.294, 5.482, 12.487], [10.358, 3.959, 12.068], [4.911, 2.234, 8.779], [9.001, 5.64, 6.744], [5.811, 6.176, 12.83], [5.216, 6.1, 6.557], [1.629, 1.094, 8.081], [0.592, 2.537, 12.016], [0.963, 3.523, 8.244], [3.286, 9.001, 13.668], [9.295, 7.177, 9.546], [7.314, 2.339, 14.047], [5.08, 0.911, 12.754], [6.783, 4.891, 12.607], [3.842, 6.08, 10.939], [1.82, 9.369, 13.136], [1.664, 2.783, 13.178], [6.573, 4.87, 8.65], [2.074, 9.091, 7.735], [4.957, 7.588, 17.533], [5.611, 0.99, 11.203], [10.545, 1.032, 12.424], [4.148, 2.144, 13.233], [8.948, 0.648, 12.316], [6.244, 4.941, 7.043], [4.938, 7.596, 7.085], [1.471, 7.997, 8.73], [6.199, 8.6, 7.357], [1.042, 6.544, 6.206], [1.518, 5.007, 5.922], [0.704, 3.779, 6.642], [10.53, 8.346, 20.798], [7.343, 8.491, 16.506], [7.026, 5.812, 23.165], [10.526, 3.289, 22.975], [7.017, 3.114, 20.768], [8.776, 4.697, 23.457], [8.772, 8.576, 24.91], [8.694, 9.69, 21.311], [7.026, 3.288, 22.973], [2.112, 7.956, 17.809], [3.526, 5.812, 23.166], [10.105, 7.181, 18.822], [5.276, 4.698, 23.457], [1.774, -0.55, 23.442], [8.779, 6.137, 24.977], [6.92, 1.587, 19.357], [10.525, 0.569, 23.157], [1.702, 7.249, 20.767], [9.073, 0.866, 17.67], [8.788, 4.52, 21.298], [0.95, 2.197, 19.468], [5.273, 8.577, 24.914], [5.276, 6.136, 24.98], [8.764, 7.149, 21.047], [7.023, 8.54, 22.961], [5.274, 3.323, 24.926], [10.526, 5.815, 23.155], [5.274, 0.881, 24.971], [10.526, 8.543, 22.959], [7.027, 7.287, 24.547], [1.421, 3.832, 18.054], [7.066, 9.544, 19.348], [3.526, 8.538, 22.96], [8.7, 5.762, 19.572], [10.483, 3.328, 20.868], [5.366, 9.729, 21.337], [6.656, 3.815, 13.813], [1.775, 4.697, 23.456], [10.526, 7.285, 24.542], [1.776, 3.324, 24.928], [1.775, 0.881, 24.973], [8.925, 1.988, 20.821], [3.526, 7.286, 24.548], [3.525, 0.564, 23.155], [3.429, 9.098, 15.259], [3.381, 8.239, 20.943], [10.526, 2.031, 24.555], [7.025, 2.03, 24.553], [3.556, 9.502, 19.402], [8.636, 0.418, 19.598], [8.774, 3.323, 24.929], [10.732, 2.872, 16.721], [3.524, 3.288, 22.972], [5.259, 4.484, 21.193], [2.955, 3.337, 15.54], [5.274, -0.552, 23.441], [1.771, 6.136, 24.977], [7.025, 0.564, 23.159], [5.23, 0.489, 19.764], [1.824, 0.339, 19.354], [8.775, 0.881, 24.975], [3.652, 3.299, 20.807], [10.474, 9.878, 19.438], [7.194, 4.448, 19.25], [1.807, 4.103, 21.375], [1.774, 8.576, 24.913], [3.568, 9.271, 17.188], [8.775, -0.549, 23.442], [8.066, 2.345, 15.474], [1.772, 9.787, 21.307], [6.948, 8.207, 20.881], [3.525, 2.03, 24.551], [3.572, 4.887, 13.294], [5.227, 5.679, 18.993], [10.411, 9.185, 14.35], [1.21, 5.526, 17.062], [10.486, 7.747, 16.051], [4.459, 9.954, 13.031], [6.889, 8.539, 11.829], [3.117, 3.333, 13.939], [5.336, 2.008, 21.169], [9.545, 1.712, 16.289], [6.419, 8.512, 17.791], [1.616, 10.112, 11.059], [5.386, -0.385, 17.677], [3.448, 1.53, 19.774], [3.241, 4.165, 18.964], [5.12, 7.252, 20.686], [0.693, 7.137, 17.408], [10.242, 0.682, 15.254], [8.632, 9.769, 13.024], [8.645, 0.481, 10.738], [10.379, 4.517, 19.201], [6.284, 1.1, 13.847]]}, "run_times": ["melt and quench of 2 cells with the learned potential PET-MAD, 64 runs (166 atoms): 2,355 to 5,177 s each on 4 vCPUs (AMD EPYC, Intel Xeon).", "r²SCAN relaxation, 128 runs (166 atoms): 123 to 894 s each on 16 vCPUs (AMD EPYC, Intel Xeon).", "HSE06 single point, 4 runs (166 atoms): 862 to 1,132 s each on 16 vCPUs (Intel Xeon)."]}